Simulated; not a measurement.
{"material": "amorphous SiO₂/largely crystalline HfO₂ with an oxide layer of Zr, at 3.6×10¹⁴ cations/cm²", "family": "thinner and thicker dipole layers between amorphous silica and largely crystalline hafnia", "design": {"dopant": "Zr", "codopant": null, "share": 50, "cations": 4}, "added_cations_1e14_per_cm2": {"Zr": 3.63}, "method": "Learned potentials made this structure. NEP89 quenched the two films, and PET-MAD relaxed them, and then, with every mass set to 25 u, melted the middle of the stack at 5000 K, held it at 3200 K for 4.5 ps, cooled it to 1400 K in 9 ps and then to 100 K, and relaxed it. r²SCAN in our DFT code at 500 eV (PAW, Γ point, dipole correction) then relaxed it for up to 12 steps, towards 0.12 eV/Å. Atoms tagged 0 stayed where the potentials put them, and those tagged 2 moved as one body. The undoped stacks' and crystalline oxides' values were calculated beforehand in our DFT code, with the same PAW files. A threshold shift is the vacuum step of a blank, which is the same stack with a layer of HfO₂, less this stack's. The blank's layer has as many cations as this one. What HSE06 adds to the blank is taken from a blank with eight. No cell was tested for whether bonds still join the silica to the hafnia.", "check_against_measurements": {"summary": "At these doses this method failed its check, on La, Al and Y. With 4 cations their shifts from the blank were 0.165 V off (root mean square), where predicting no shift gives 0.166, and with 12 they were 0.37 V off, against 0.29. From the stack with no layer, which wasn't the check's zero, they were 0.05 and 0.20 V off. At both doses the three came out in the measured order, and differences between them were 0.04 and 0.31 V off, against 0.26 and 0.47 for predicting none. The measured values were interpolated or scaled from other doses. The other elements, and the gap, thickness and energy, are unchecked.", "properties": {}}, "limits": "There is no silicon channel, gate metal or fixed charge, and the layer was put at the interface by hand. The potentials have no explicit long-range electrostatics. PET-MAD's energies favour large dipoles more than r²SCAN's do, so it probably exaggerates differences between layers. The slab's free faces can set its gap. The melt's height is fixed by an assumed volume for each oxide, which the added thickness mostly repeats.", "zero_of_the_shifts": "The blank only adds HfO₂ to HfO₂, which should shift nothing, yet its vacuum step lies 0.21 ± 0.05 V from that of the stack with no layer, for an unknown cause. So the zero of these shifts is unsure by about that much, and those from the blank were mostly more negative than the measured ones. This layer's mean shift is negative from the blank and positive from the stack with no layer, so the calculation doesn't show which way it moves a threshold.", "cells": 126, "threshold_shift_V": {"mean": -0.005, "standard_error": 0.066}, "added_thickness_angstrom": {"mean": 1.338, "standard_error": 0.024}, "slab_gap_r2SCAN_plus_HSE06_opening_eV": {"mean": 5.098, "standard_error": 0.042}, "energy_per_cation_from_crystalline_oxide_eV": {"mean": 0.443, "standard_error": 0.065}, "single_cells_shifts_V": [-0.09, -0.72, -0.55, 0.24, 0.16, -0.49, -0.58, 0.88, -1.1, -0.6, 0.27, -0.64, 0.29, -0.24, -0.12, 0.5, 0.09, -0.92, 0.87, -2.41, -0.18, 0.15, -0.09, 0.46, -0.8, 1.04, 0.37, -0.21, 0.51, -0.16, 0.42, -0.6, 0.39, 0.64, -0.18, -0.23, 0.01, 1.24, -0.11, -0.63, 0.57, 0.3, -0.35, -0.48, 0.08, -0.06, -2.08, -0.27, -0.83, 0.88, -1.05, -1.5, 0.71, -0.04, -0.05, -0.58, -0.79, -1.07, -1.03, -0.18, 0.46, 0.15, 0.65, 0.93, 0.26, -1.23, -0.53, 0.26, 0.58, 0.4, 0.14, 0.53, 1.21, 0.14, 0.13, -0.07, -0.16, 0.2, -0.47, 1.58, 1.16, 0.2, 0.67, -0.23, -0.74, -0.05, 0.6, -0.81, -1.05, 1.39, 0.27, 0.36, 1.96, 1.21, 0.05, 0.17, -0.86, -1.14, 0.09, 0.46, -0.06, 0.74, 0.61, -0.05, 1.06, -1.69, -0.75, 0.12, -0.56, 0.59, -0.27, -0.11, -0.66, 1.26, -0.52, 0.78, 0.16, -0.16, 0.99, -0.51, -0.34, 0.18, -0.45, -0.77, 1.86, -0.05], "report": "Means over 126 cells, each ± its standard error. Learned potentials melted, quenched and relaxed them, and r²SCAN relaxed their middles further.\nLeft out: 2 because the gap was under 0.2 eV.\nThreshold shift from the blank: −0.01 ± 0.07 V. Single cells scatter by 0.74 V, with quartiles of −0.52, −0.04 and +0.46 V.\nThat is a dipole of −0.00 ± 0.05 D for each added cation, counted positive where the hafnia's side is positive.\nFrom the stack with no layer, the shift would be +0.21 ± 0.06 V. At this dose that zero came nearer the measurements, on the three elements that were compared.\nFormal ionic charges on the same atoms, with no electronic screening, would give −0.04 ± 0.29 V from the blank.\nIn 4 of the cells, HSE06 at fixed atoms moves the shift by −0.01 ± 0.01 V. That isn't included.\nNo measured shift was compared for Zr.\nZr: effective coordination number 4.9, with Zr–O bonds of 2.06 Å. Of its oxygens, 42% also bind Si and 63% Hf. Its depths have a standard deviation of 1.5 Å.\nAgainst the stack with no layer, Si–O–Si bridges change by −1.9 ± 0.2 a cell, and oxygens on just one Si by +4.0 ± 0.4. Against the blank, whose HfO₂ itself opens about two bridges, they change by −0.4 ± 0.2 and +0.9 ± 0.4.\nThickness added to the stack with no layer: +1.34 ± 0.02 Å. The melt was held 1.33 Å taller, by an assumed 36.7 Å³ for each added cation with its oxygen, so this thickness mostly repeats an input.\nGap of the whole slab: 5.10 ± 0.04 eV, against 5.14 in the blank. It is r²SCAN's mean of 4.02 eV, plus the 1.08 eV that HSE06 adds in 4 of the cells.\nIn r²SCAN the highest filled state lies 95% on O, with 36% in the two unmelted outer layers. In r²SCAN the lowest empty state lies 40% on Hf, 40% on O, 18% on Zr, with 47% in the two unmelted outer layers. A state's shares are as our DFT code divides it among the atoms, and another division would give other shares.\nEnergy to take in a cation from ZrO₂ (space group 14, relaxed in r²SCAN in VASP): +0.44 ± 0.06 eV. It includes what the fast quench leaves in the glass.\nThe blank's layer has as many cations as this one. What HSE06 adds to the blank is taken from a blank with eight. No cell was tested for whether bonds still join the silica to the hafnia.\nr²SCAN's root mean square force on the melted atoms was 0.16 eV/Å before it relaxed them. The largest force left in a cell has a median of 0.10 eV/Å, and is at most 3.02.", "run_times": ["melt and quench of 2 cells with the learned potential PET-MAD, 64 runs (156 atoms): 1,876 to 5,556 s each on 4 vCPUs (AMD EPYC, Intel Xeon).", "r²SCAN relaxation in our DFT code, 128 runs (156 atoms): 100 to 693 s each on 16 vCPUs (AMD EPYC, Intel Xeon).", "HSE06 single point in our DFT code, 4 runs (156 atoms): 367 to 879 s each on 16 vCPUs (AMD EPYC, Intel Xeon)."]}